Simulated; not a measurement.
{"material": "amorphous SiO₂/largely crystalline HfO₂ with an oxide layer of 75% Al and 25% Ba", "family": "dipole layers between amorphous silica and largely crystalline hafnia", "design": {"dopant": "Ba", "codopant": "Al", "share": 75}, "added_cations_1e14_per_cm2": {"Al": 5.44, "Ba": 1.81}, "method": "Learned potentials made this structure. NEP89 quenched the two films, and PET-MAD relaxed them, and then, with every mass set to 25 u, melted the middle of the stack at 5000 K, held it at 3200 K for 4.5 ps, cooled it to 1400 K in 9 ps and then to 100 K, and relaxed it. r²SCAN at 500 eV (PAW, Γ point, dipole correction) then relaxed it for up to 12 steps, towards 0.12 eV/Å. Atoms tagged 0 stayed where the potentials put them, and those tagged 2 moved as one body. The undoped stacks' and crystalline oxides' values were calculated beforehand in the DFT code, with the same PAW files. A threshold shift is the vacuum step of a blank, which is the same stack with a layer of HfO₂, less this stack's.", "check_against_measurements": "This method missed its check: for six elements, differences between mean shifts were 0.32 V off, where 0.25 was allowed and predicting no change gives 0.44. That supports a large change's direction, and not its size. The other quantities are unchecked. Measured with Al alone, in other stacks: +40 mV for each 10¹⁴/cm² (Suarez-Segovia et al., IEEE Electron Device Letters), and +0.12 V for 0.56 nm of its oxide (Zheng et al., IEEE Transactions on Electron Devices, 2022). No measured shift was compared for Ba.", "limits": "There is no silicon channel, gate metal or fixed charge, and the layer was put at the interface by hand. The potentials have no explicit long-range electrostatics. PET-MAD's energies favour large dipoles more than r²SCAN's do, so it probably exaggerates differences between layers. The slab's free faces can set its gap. The melt's height is fixed by an assumed volume for each oxide, which the added thickness mostly repeats.", "note": "This is one small glass. Its step scatters from glass to glass by 0.6 to 1.2 V, depending on the layer, so only the mean of many is a prediction. A state's shares are as the DFT code divides it among the atoms, and another division would give other shares.", "zero_of_the_shifts": "The blank only adds HfO₂ to HfO₂, which should shift nothing, yet its vacuum step lies 0.26 ± 0.05 V from that of the stack with no layer, for an unknown cause. So the zero of these shifts is unsure by about that much, and those from the blank were mostly more negative than the measured ones.", "threshold_shift_of_all_cells_V": {"mean": -0.43, "standard_error": 0.08, "cells": 127, "mean_from_the_stack_with_no_layer": -0.165}, "r2SCAN": {"vacuum_step_hafnia_less_silica_eV": -0.389, "slab_gap_eV": 4.348, "highest_filled_state_shares": {"O": 0.94, "Si": 0.0, "Hf": 0.04, "Al": 0.02, "Ba": 0.0}, "lowest_empty_state_shares": {"O": 0.58, "Si": 0.07, "Hf": 0.24, "Al": 0.02, "Ba": 0.09}, "threshold_shift_V": -1.539, "largest_force_left_eV_per_angstrom": 0.098, "dopants": {"Al": {"effective_coordination_number": 4.03, "oxygen_bond_angstrom": 1.785, "share_of_its_oxygens_on_Si": 0.28, "share_of_its_oxygens_on_Hf": 0.61}, "Ba": {"effective_coordination_number": 3.8, "oxygen_bond_angstrom": 2.685, "share_of_its_oxygens_on_Si": 0.5, "share_of_its_oxygens_on_Hf": 0.3}}, "Si_O_Si_bridges": 45, "oxygens_on_one_Si": 6, "O_O_bonds": 0}, "structure_from_the_learned_potentials": {"cell_angstrom": [10.5, 10.5, 29.0], "elements": "O O O O Si O O Si Si Si O O Si O O O O Si Si O O O O O Si Si O Si O O O O O Si Si Si O Si Si Si Si O O O O O O Si O O O O O O O O O O Si Si Si O O Si O O Si O O O Si O O O O O Hf O O Hf O O O O Hf O O O O O O O Hf O Hf O Hf O O Hf O O Hf Hf Hf Hf O Hf Hf O O Hf O O Hf O O O O O O Hf Hf O Hf O O O O O Hf Hf Hf O O Hf O Hf O O Hf O O O O Al Al O O Al Ba Al O O O O Al Al Ba O O O O", "tags": "1011010000011000100100010110010101111111100011011001010111101110100100012111122221221221111122111222111211122112121221212111211212122222122112221111111111111111111", "positions_angstrom": [[2.98, 7.316, 9.457], [8.428, 9.501, 7.51], [1.227, 2.65, 9.697], [3.357, 1.3, 15.786], [6.46, 1.243, 6.034], [7.266, 6.635, 11.811], [7.334, 5.438, 5.751], [0.918, 10.482, 6.548], [5.293, 10.36, 8.278], [8.407, 6.592, 6.209], [3.147, 2.494, 6.117], [8.328, 5.046, 13.642], [6.766, 7.939, 11.025], [2.041, 4.934, 6.087], [6.105, 4.55, 8.0], [6.341, 0.931, 7.626], [5.254, 10.443, 9.882], [0.314, 2.493, 8.36], [7.405, 8.448, 8.206], [1.88, 10.126, 10.071], [0.814, 1.424, 7.27], [8.409, 8.034, 5.378], [5.873, 8.886, 7.817], [4.571, 5.242, 10.177], [0.693, 5.272, 6.955], [5.282, 10.358, 11.501], [5.621, 1.362, 12.066], [3.574, 0.929, 6.162], [9.287, 2.164, 8.754], [5.348, 2.824, 9.874], [3.861, 0.274, 7.638], [3.789, 9.952, 11.98], [2.281, 0.068, 5.65], [0.579, 9.482, 9.338], [1.029, 8.705, 13.846], [2.195, 6.268, 12.462], [3.562, 6.994, 11.97], [1.453, 6.786, 9.637], [9.077, 1.272, 10.092], [7.058, 5.234, 12.73], [2.273, 10.367, 11.617], [7.872, 6.982, 7.701], [10.147, 10.115, 5.599], [5.003, 0.852, 5.364], [6.407, 9.244, 12.004], [0.391, 7.98, 9.893], [0.218, 3.897, 7.619], [6.369, 2.461, 11.086], [2.118, 1.459, 11.867], [9.927, 5.966, 6.184], [1.153, 6.205, 8.182], [5.391, 7.674, 10.246], [7.592, 0.254, 5.373], [1.16, 9.642, 12.529], [3.555, 4.084, 8.127], [7.556, 1.469, 10.528], [1.185, 7.193, 13.307], [6.934, 3.796, 11.794], [0.958, 2.439, 11.282], [6.264, 4.364, 6.369], [4.117, 6.768, 10.459], [9.761, 10.339, 9.771], [1.473, 5.874, 11.013], [4.898, 4.13, 9.041], [9.931, 1.84, 11.384], [6.743, 2.852, 5.919], [3.355, 4.049, 6.502], [0.992, 3.593, 12.374], [0.94, 9.397, 7.752], [4.732, 4.597, 5.813], [8.635, 9.6, 5.901], [7.7, 8.463, 9.813], [4.544, 9.562, 21.821], [9.838, 9.366, 17.518], [10.247, 8.932, 14.812], [0.602, 4.364, 19.818], [9.628, 4.446, 18.359], [7.313, 0.816, 23.581], [2.015, 9.56, 21.615], [0.773, 2.562, 23.203], [7.313, 7.818, 23.592], [3.427, 0.466, 20.005], [7.313, 4.311, 23.587], [4.87, 4.316, 23.629], [3.805, 9.766, 16.004], [4.87, 7.81, 23.632], [4.548, 2.564, 21.816], [8.385, 6.112, 17.946], [8.704, 1.272, 19.702], [3.144, 4.27, 19.929], [0.849, 0.752, 19.277], [4.646, 9.682, 17.901], [6.018, 2.563, 23.21], [9.792, 9.562, 21.824], [4.437, 4.182, 17.994], [8.43, 4.354, 19.964], [7.027, 2.638, 19.503], [4.871, 0.815, 23.632], [7.264, 6.071, 21.632], [6.017, 9.562, 23.213], [0.8, 7.891, 19.699], [5.977, 7.899, 19.372], [9.567, 1.049, 17.924], [0.768, 6.063, 23.206], [1.679, 2.675, 19.48], [5.247, 9.808, 19.793], [4.815, 8.008, 16.0], [3.43, 7.812, 22.101], [6.012, 6.063, 23.213], [0.387, 6.053, 17.98], [8.224, 3.032, 17.607], [8.677, 7.814, 22.114], [2.76, 2.828, 17.818], [7.263, 9.564, 21.628], [6.984, 6.081, 19.471], [4.547, 6.065, 21.813], [10.125, 4.316, 23.634], [0.236, 2.801, 17.856], [2.066, 7.816, 23.579], [5.722, 2.54, 17.814], [9.793, 6.066, 21.82], [1.848, 6.023, 19.493], [9.692, 7.643, 18.516], [6.141, 0.932, 19.9], [3.433, 4.314, 22.098], [8.503, 7.629, 20.033], [0.622, 0.825, 16.368], [2.02, 2.565, 21.615], [5.734, 5.891, 17.827], [2.066, 4.31, 23.572], [4.542, 7.451, 17.901], [3.435, 0.813, 22.098], [8.681, 4.315, 22.112], [10.126, 0.814, 23.632], [9.796, 2.566, 21.82], [0.772, 9.56, 23.205], [2.095, 9.21, 17.414], [8.683, 0.814, 22.11], [2.066, 0.811, 23.569], [3.394, 7.996, 19.873], [1.974, 9.592, 19.428], [2.017, 6.069, 21.619], [10.124, 7.811, 23.636], [7.268, 2.568, 21.626], [2.761, 5.164, 13.531], [2.181, 3.464, 13.675], [1.864, 2.138, 16.385], [5.656, 5.434, 13.476], [3.144, 6.011, 18.002], [6.951, 2.153, 16.617], [9.225, 2.904, 14.08], [4.431, 4.633, 14.35], [7.983, 0.706, 16.606], [5.19, 10.487, 14.709], [6.355, 2.467, 15.032], [5.882, 4.318, 19.701], [4.773, 1.737, 14.704], [0.71, 9.581, 16.269], [7.25, 9.059, 15.097], [1.256, 3.127, 15.071], [4.315, 4.423, 16.038], [2.154, 9.191, 14.914], [3.902, 2.98, 13.741]]}, "structure_after_r2SCAN": {"cell_angstrom": [10.5, 10.5, 29.0], "elements": "O O O O Si O O Si Si Si O O Si O O O O Si Si O O O O O Si Si O Si O O O O O Si Si Si O Si Si Si Si O O O O O O Si O O O O O O O O O O Si Si Si O O Si O O Si O O O Si O O O O O Hf O O Hf O O O O Hf O O O O O O O Hf O Hf O Hf O O Hf O O Hf Hf Hf Hf O Hf Hf O O Hf O O Hf O O O O O O Hf Hf O Hf O O O O O Hf Hf Hf O O Hf O Hf O O Hf O O O O Al Al O O Al Ba Al O O O O Al Al Ba O O O O", "tags": "1011010000011000100100010110010101111111100011011001010111101110100100012111122221221221111122111222111211122112121221212111211212122222122112221111111111111111111", "positions_angstrom": [[3.008, 7.299, 9.426], [8.428, 9.501, 7.51], [1.228, 2.619, 9.694], [3.286, 1.264, 15.629], [6.46, 1.243, 6.034], [7.297, 6.586, 11.739], [7.334, 5.438, 5.751], [0.918, 10.482, 6.548], [5.293, 10.36, 8.278], [8.407, 6.592, 6.209], [3.147, 2.494, 6.117], [8.393, 4.987, 13.532], [6.776, 7.908, 11.001], [2.041, 4.934, 6.087], [6.105, 4.55, 8.0], [6.341, 0.931, 7.626], [5.236, 10.41, 9.876], [0.314, 2.493, 8.36], [7.405, 8.448, 8.206], [1.911, 10.139, 10.023], [0.814, 1.424, 7.27], [8.409, 8.034, 5.378], [5.873, 8.886, 7.817], [4.566, 5.217, 10.192], [0.693, 5.272, 6.955], [5.263, 10.318, 11.496], [5.617, 1.326, 12.031], [3.574, 0.929, 6.162], [9.287, 2.164, 8.754], [5.336, 2.794, 9.834], [3.861, 0.274, 7.638], [3.762, 9.926, 11.966], [2.281, 0.068, 5.65], [0.596, 9.478, 9.337], [0.958, 8.643, 13.743], [2.217, 6.245, 12.428], [3.566, 7.016, 11.946], [1.48, 6.78, 9.626], [9.073, 1.25, 10.075], [7.109, 5.168, 12.645], [2.248, 10.334, 11.588], [7.872, 6.982, 7.701], [10.147, 10.115, 5.599], [5.003, 0.852, 5.364], [6.382, 9.196, 11.987], [0.425, 7.978, 9.893], [0.218, 3.897, 7.619], [6.366, 2.411, 11.037], [2.055, 1.41, 11.898], [9.927, 5.966, 6.184], [1.153, 6.205, 8.182], [5.416, 7.633, 10.201], [7.592, 0.254, 5.373], [1.102, 9.548, 12.403], [3.555, 4.084, 8.127], [7.539, 1.402, 10.477], [1.164, 7.118, 13.27], [6.966, 3.749, 11.699], [0.938, 2.417, 11.275], [6.264, 4.364, 6.369], [4.129, 6.753, 10.447], [9.776, 10.328, 9.759], [1.514, 5.85, 10.975], [4.898, 4.13, 9.041], [9.907, 1.825, 11.376], [6.743, 2.852, 5.919], [3.355, 4.049, 6.502], [0.996, 3.604, 12.318], [0.94, 9.397, 7.752], [4.732, 4.597, 5.813], [8.635, 9.6, 5.901], [7.712, 8.473, 9.806], [4.423, 9.546, 21.67], [9.748, 9.338, 17.363], [10.164, 8.886, 14.684], [0.491, 4.336, 19.676], [9.536, 4.422, 18.214], [7.192, 0.8, 23.43], [1.894, 9.544, 21.464], [0.652, 2.546, 23.052], [7.192, 7.802, 23.441], [3.308, 0.435, 19.851], [7.191, 4.295, 23.436], [4.748, 4.3, 23.478], [3.733, 9.736, 15.874], [4.748, 7.794, 23.481], [4.427, 2.548, 21.665], [8.29, 6.092, 17.781], [8.588, 1.257, 19.539], [3.03, 4.241, 19.782], [0.724, 0.724, 19.133], [4.582, 9.652, 17.746], [5.897, 2.547, 23.058], [9.67, 9.546, 21.673], [4.347, 4.15, 17.875], [8.319, 4.334, 19.805], [6.914, 2.606, 19.364], [4.75, 0.799, 23.481], [7.143, 6.055, 21.48], [5.895, 9.546, 23.062], [0.696, 7.862, 19.546], [5.885, 7.873, 19.223], [9.471, 1.032, 17.783], [0.646, 6.047, 23.054], [1.577, 2.648, 19.341], [5.145, 9.775, 19.656], [4.685, 7.955, 15.854], [3.309, 7.796, 21.949], [5.891, 6.047, 23.062], [0.297, 6.02, 17.832], [8.152, 3.008, 17.432], [8.556, 7.798, 21.963], [2.687, 2.768, 17.695], [7.141, 9.548, 21.476], [6.888, 6.061, 19.316], [4.426, 6.048, 21.662], [10.004, 4.3, 23.483], [0.155, 2.777, 17.715], [1.945, 7.8, 23.428], [5.642, 2.511, 17.66], [9.672, 6.05, 21.668], [1.734, 5.991, 19.345], [9.6, 7.611, 18.361], [6.002, 0.921, 19.776], [3.312, 4.298, 21.946], [8.408, 7.6, 19.868], [0.532, 0.811, 16.204], [1.898, 2.549, 21.464], [5.634, 5.871, 17.684], [1.945, 4.293, 23.421], [4.432, 7.42, 17.766], [3.314, 0.797, 21.947], [8.56, 4.299, 21.961], [10.005, 0.798, 23.481], [9.674, 2.55, 21.669], [0.65, 9.544, 23.054], [2.014, 9.207, 17.276], [8.562, 0.798, 21.958], [1.945, 0.794, 23.418], [3.303, 8.002, 19.717], [1.852, 9.573, 19.294], [1.896, 6.053, 21.468], [10.003, 7.795, 23.485], [7.147, 2.552, 21.475], [2.808, 5.141, 13.462], [2.185, 3.463, 13.612], [1.805, 2.098, 16.263], [5.706, 5.365, 13.389], [3.047, 5.978, 17.872], [6.873, 2.137, 16.47], [9.247, 2.836, 14.09], [4.47, 4.566, 14.248], [7.883, 0.675, 16.464], [5.157, 10.448, 14.608], [6.294, 2.455, 14.883], [5.768, 4.291, 19.552], [4.729, 1.687, 14.577], [0.632, 9.566, 16.133], [7.184, 8.972, 15.106], [1.231, 3.13, 14.98], [4.254, 4.373, 15.919], [2.073, 9.18, 14.788], [3.889, 2.944, 13.613]]}, "run_times": ["melt and quench of 2 cells with the learned potential PET-MAD, 64 runs (163 atoms): 2,420 to 5,878 s each on 4 vCPUs (AMD EPYC, Intel Xeon).", "r²SCAN relaxation, 127 runs (163 atoms): 106 to 1,000 s each on 16 vCPUs (AMD EPYC, Intel Xeon).", "HSE06 single point, 4 runs (163 atoms): 404 to 1,352 s each on 16 vCPUs (AMD EPYC, Intel Xeon)."]}